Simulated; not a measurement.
{"formula": "LuOBr", "space_group": "R-3m", "property": "refractive index and optical absorption", "method": {"name": "r²SCAN+rVV10 by independent particles, moved to HSE06's gap, without excitons, local fields, phonons or spin–orbit coupling", "program": "dft", "known_error": "In our tests on 54 crystals with direct gaps over 1.2 eV, it missed the refractive index measured below the gap by 3% on average, while Abbe numbers were about a quarter too high, and absorption near the edge was often only half the measured."}, "notes": ["Local fields would lower the index and the absorption most for light polarised perpendicular to its layers. In our tests on four layered semiconductors, that index less the one within the layers was 0.2 to 0.6 too high, so a large birefringence may be half the real one, and a small one many times too small or of the wrong sign.", "r²SCAN puts lutetium's filled 4f level too high, so it may form the valence top here or mix into it, where a real crystal's doesn't.", "The remaining notes are on the crystal's structure and ground state.", "The gap in r²SCAN+rVV10 is typically 20 to 30% too narrow, by our tests."], "caution": "Some of these results are doubtful; see the notes after them.", "values": {"refractive_index_at_long_wavelengths": 1.98, "electronic_permittivity": 3.93, "refractive_index_at_589_nm": 2.02, "birefringence_at_long_wavelengths": 0.0, "birefringence_at_589_nm": 0.001, "abbe_number": 40, "onset_of_direct_absorption_at_1_per_μm_eV": 5.39, "onset_above_band_gap_eV": 0.33, "onset_of_direct_absorption_at_10_per_μm_eV": 6.3, "direct_absorption_at_589_nm_per_μm": 0, "efficiency_of_an_ideal_solar_cell_0.5_μm_thick_by_direct_absorption_percent": 0.0}, "structure": {"cell": {"a": 3.726, "c": 29.403}, "sites": [["Lu", "6c", 0, 0, 0.2139], ["O", "6c", 0, 0, 0.1382], ["Br", "6c", 0, 0, 0.3883]], "relaxed_in": "r²SCAN+rVV10", "starting_structure": "a calculated one from the Alexandria database"}, "ground_state": {"method": "r²SCAN+rVV10", "program": "dft", "energy_above_hull_meV_per_atom": 0, "magnetic_order": "none"}, "notes_on_the_results": {"notes": ["Every transition is moved up by 0.79 eV, which makes the least direct gap 5.16 eV, as in HSE06. The band gap in HSE06 is 5.06 eV, and without phonons nothing is absorbed between the two.", "The transition across r²SCAN+rVV10's least direct gap, at Γ, is allowed: its Kane energy 2|p|²/m is 1.03 eV, as a mean over polarisations (1.5 across c and 0.00 along c). That is summed over the 2 transitions within about 0.03 eV of the lowest.", "Some polarisation reaches 1 per μm at 5.38 eV, and at 6.00 eV all of them do, a spread of 0.61 eV. By axis, it is first reached at 6.00 eV across c and 5.38 eV along c.", "Up to 12 eV, the mean ε₂, smoothed by 0.1 eV, has peaks of 5.6 at 7.8 eV, 7.7 at 8.9 eV and 8.0 at 10.1 eV.", "Spin–orbit coupling, which is left out, narrows the least direct gap by 0.20 eV, and may move the onsets by as much.", "The onsets share the error of HSE06's gap. In our tests on crystals other than halides to which it gave 4 to 6 eV, HSE06 missed 14 measured band gaps by 0.4 eV on average, nearly always too narrow, and 28 edges of absorption by as much, either way."]}, "run_times": {"this_property": ["HSE06 single point with band energies (6 atoms, 50 k-points, bands at 1 k-point): 8 s on 16 vCPUs (Intel Xeon).", "r²SCAN+rVV10 single point with independent-particle optics (6 atoms, 169 k-points, 72 bands, k·p interpolation between the k-points): 34 s on 4 vCPUs (Intel Xeon).", "r²SCAN+rVV10 single point with independent-particle optics (6 atoms, 169 k-points, 1 k-point for the optics, 23 empty bands): 17 s on 4 vCPUs (Intel Xeon).", "Together these used 5.5 vCPU-minutes."]}}